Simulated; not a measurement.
{"material": "amorphous SiO₂/largely crystalline HfO₂ with an oxide layer of 75% Mg and 25% Pr", "family": "dipole layers between amorphous silica and largely crystalline hafnia", "design": {"dopant": "Mg", "codopant": "Pr", "share": 25}, "added_cations_1e14_per_cm2": {"Mg": 5.44, "Pr": 1.81}, "method": "Learned potentials made this structure. NEP89 quenched the two films, and PET-MAD relaxed them, and then, with every mass set to 25 u, melted the middle of the stack at 5000 K, held it at 3200 K for 4.5 ps, cooled it to 1400 K in 9 ps and then to 100 K, and relaxed it. r²SCAN in our DFT code at 500 eV (PAW, Γ point, dipole correction) then relaxed it for up to 12 steps, towards 0.12 eV/Å. Atoms tagged 0 stayed where the potentials put them, and those tagged 2 moved as one body. The undoped stacks' and crystalline oxides' values were calculated beforehand in our DFT code, with the same PAW files. A threshold shift is the vacuum step of a blank, which is the same stack with a layer of HfO₂, less this stack's. The learned potential is poor for open 4f shells, so it melted La in place of Pr, and only the DFT relaxation tells the two apart. There Pr is trivalent, with its 4f electrons held in the core, so their levels are left out of the gap.", "check_against_measurements": "This method missed its check: for six elements, differences between mean shifts were 0.32 V off, where 0.25 was allowed and predicting no change gives 0.44. That supports a large change's direction, and not its size. The other quantities are unchecked. No measured shift was compared for Pr.", "limits": "There is no silicon channel, gate metal or fixed charge, and the layer was put at the interface by hand. The potentials have no explicit long-range electrostatics. PET-MAD's energies favour large dipoles more than r²SCAN's do, so it probably exaggerates differences between layers. The slab's free faces can set its gap. The melt's height is fixed by an assumed volume for each oxide, which the added thickness mostly repeats.", "note": "This is one small glass. Its step scatters from glass to glass by 0.6 to 1.2 V, depending on the layer, so only the mean of many is a prediction. A state's shares are as our DFT code divides it among the atoms, and another division would give other shares.", "caution": "Some of these results are doubtful; see the notes after them.", "zero_of_the_shifts": "The blank only adds HfO₂ to HfO₂, which should shift nothing, yet its vacuum step lies 0.26 ± 0.05 V from that of the stack with no layer, for an unknown cause. So the zero of these shifts is unsure by about that much, and those from the blank were mostly more negative than the measured ones.", "threshold_shift_of_all_cells_V": {"mean": -0.412, "standard_error": 0.072, "cells": 128, "mean_from_the_stack_with_no_layer": -0.147}, "r2SCAN": {"vacuum_step_hafnia_less_silica_eV": -1.052, "slab_gap_eV": 4.436, "highest_filled_state_shares": {"O": 0.95, "Si": 0.0, "Hf": 0.04, "Mg": 0.01, "Pr": 0.0}, "lowest_empty_state_shares": {"O": 0.5, "Si": 0.03, "Hf": 0.21, "Mg": 0.09, "Pr": 0.16}, "threshold_shift_V": -0.871, "largest_force_left_eV_per_angstrom": 0.159, "dopants": {"Mg": {"effective_coordination_number": 4.49, "oxygen_bond_angstrom": 2.06, "share_of_its_oxygens_on_Si": 0.46, "share_of_its_oxygens_on_Hf": 0.58}, "Pr": {"effective_coordination_number": 4.64, "oxygen_bond_angstrom": 2.368, "share_of_its_oxygens_on_Si": 0.5, "share_of_its_oxygens_on_Hf": 0.4}}, "Si_O_Si_bridges": 42, "oxygens_on_one_Si": 12, "O_O_bonds": 0}, "structure_from_the_learned_potentials": {"cell_angstrom": [10.5, 10.5, 28.0], "elements": "O O O O O Si O Si O O O O Si O Si O Si O Si O O O O Si O Si Si Si O Si O O O Si O Si Si O Si Si O O Si O O Si O Si O O O O O O O Si Si O O O O Si O O O O O O Si O O Si O O O O Hf O Hf Hf Hf Hf O O O O O O O Hf O O O O O O Hf O Hf Hf O O O O O O Hf O O O O Hf O Hf O O O Hf O Hf O O O O Hf O O O O O Hf Hf Hf O O Hf Hf O O Hf O Hf Hf Hf Mg O Pr Mg O O O Mg Pr O O O Mg Mg Mg O O", "tags": "11101000101010011001111111101001000111111101001000110011101000000100001011211122222121222121112122121111212211212121222222112212221211111211211211111111111111111", "positions_angstrom": [[4.749, 1.097, 10.556], [2.42, 7.594, 9.701], [7.69, 4.056, 13.798], [7.817, 4.798, 7.898], [1.18, 2.382, 13.949], [1.522, 1.25, 6.148], [5.402, 3.393, 7.641], [4.64, 0.647, 6.279], [6.607, 8.282, 11.815], [2.52, 8.545, 5.327], [4.331, 4.317, 9.711], [1.077, 5.396, 6.628], [4.809, 0.012, 9.324], [9.558, 6.74, 7.859], [8.636, 4.002, 6.742], [9.514, 1.032, 9.341], [3.362, 7.205, 10.985], [3.071, 0.876, 6.033], [10.462, 2.067, 8.501], [5.871, 5.036, 11.935], [4.872, 7.118, 10.308], [7.463, 6.912, 9.539], [4.239, 0.83, 13.187], [10.105, 3.932, 10.596], [10.169, 1.328, 12.012], [0.461, 8.076, 15.425], [6.305, 7.883, 10.258], [1.106, 8.886, 6.045], [5.929, 5.543, 19.204], [4.436, 5.568, 5.646], [0.708, 10.421, 5.585], [0.583, 3.108, 9.584], [4.964, 9.688, 5.645], [10.241, 6.297, 6.44], [1.336, 2.779, 5.542], [6.428, 8.25, 13.438], [4.438, 4.576, 11.292], [8.739, 3.059, 10.77], [3.832, 1.572, 11.803], [8.974, 1.428, 10.845], [3.252, 5.636, 11.587], [9.596, 5.34, 10.026], [2.011, 4.146, 6.174], [9.342, 0.298, 19.159], [1.316, 8.785, 7.671], [4.153, 4.334, 8.126], [2.222, 1.658, 11.593], [5.995, 3.208, 6.117], [0.04, 7.7, 5.662], [4.352, 5.691, 7.267], [3.064, 8.049, 12.277], [2.426, 5.218, 14.537], [7.597, 3.036, 6.011], [9.241, 5.176, 5.773], [3.23, 10.054, 9.359], [0.939, 2.318, 12.377], [6.502, 5.13, 13.442], [9.753, 3.099, 7.483], [4.939, 8.507, 14.162], [5.626, 4.54, 5.252], [3.855, 8.33, 7.566], [4.02, 8.399, 5.936], [4.667, 7.1, 5.2], [5.421, 1.825, 5.513], [1.115, 1.322, 7.692], [5.928, 9.335, 9.53], [2.792, 3.655, 7.527], [5.012, 0.698, 7.863], [2.661, 8.774, 8.589], [3.067, 4.83, 5.132], [4.189, 3.174, 12.122], [8.626, 5.834, 8.828], [4.368, 8.043, 17.077], [4.071, 2.717, 17.08], [2.363, 1.992, 22.866], [0.119, 8.292, 17.036], [4.1, 9.275, 18.721], [5.919, 8.214, 19.055], [7.612, 8.39, 22.439], [2.361, 5.804, 21.344], [0.612, 8.391, 22.442], [0.612, 3.14, 22.442], [7.613, 6.917, 21.051], [9.366, 3.039, 18.825], [0.612, 9.642, 20.857], [7.714, 0.744, 11.494], [0.613, 1.668, 21.052], [5.863, 7.245, 22.866], [0.613, 4.391, 20.859], [5.863, 6.821, 17.576], [9.36, 9.684, 22.813], [5.856, 3.008, 18.904], [4.222, 0.14, 17.21], [2.587, 0.792, 15.456], [9.361, 1.992, 22.865], [9.299, 5.527, 19.166], [4.113, 8.39, 22.443], [7.611, 1.667, 21.051], [5.871, 1.492, 17.493], [5.861, 5.803, 21.344], [4.272, 5.489, 17.22], [2.388, 5.477, 19.177], [0.711, 2.781, 17.011], [6.87, 6.692, 13.8], [2.362, 7.243, 22.868], [9.335, 8.192, 19.049], [5.861, 0.554, 21.341], [9.362, 7.243, 22.867], [7.654, 8.024, 17.045], [2.3, 8.281, 18.683], [4.11, 4.39, 20.86], [9.315, 6.757, 17.519], [7.612, 9.641, 20.856], [4.301, 10.343, 14.995], [4.11, 9.64, 20.858], [0.582, 5.543, 17.21], [2.36, 9.685, 22.816], [2.361, 0.555, 21.342], [0.612, 6.918, 21.052], [9.362, 0.555, 21.34], [5.862, 1.994, 22.866], [5.861, 4.435, 22.818], [5.894, 0.277, 19.17], [2.387, 0.262, 19.169], [7.612, 3.139, 22.442], [4.112, 1.668, 21.053], [5.719, 1.191, 15.356], [4.112, 6.916, 21.055], [7.61, 4.39, 20.858], [2.359, 4.434, 22.819], [9.372, 1.56, 17.403], [9.362, 5.804, 21.343], [7.639, 9.366, 18.787], [2.039, 7.771, 15.398], [7.65, 0.182, 17.222], [2.354, 1.473, 17.518], [4.072, 4.176, 18.721], [9.361, 4.433, 22.815], [2.369, 2.969, 18.94], [0.599, 9.385, 18.755], [5.862, 9.685, 22.815], [0.703, 4.173, 18.7], [7.604, 4.116, 18.769], [4.112, 3.139, 22.443], [8.491, 9.55, 15.616], [7.532, 2.788, 17.009], [3.494, 3.35, 14.726], [3.138, 7.057, 13.936], [9.173, 1.168, 15.341], [9.973, 6.763, 15.238], [5.458, 4.677, 14.632], [0.666, 5.198, 15.254], [7.556, 1.403, 13.649], [0.589, 0.308, 17.253], [7.58, 5.444, 17.118], [7.323, 9.446, 14.085], [7.124, 4.166, 15.699], [0.613, 0.732, 14.979], [2.627, 6.802, 17.352], [10.381, 9.382, 14.716], [0.495, 3.864, 11.95]]}, "structure_after_r2SCAN": {"cell_angstrom": [10.5, 10.5, 28.0], "elements": "O O O O O Si O Si O O O O Si O Si O Si O Si O O O O Si O Si Si Si O Si O O O Si O Si Si O Si Si O O Si O O Si O Si O O O O O O O Si Si O O O O Si O O O O O O Si O O Si O O O O Hf O Hf Hf Hf Hf O O O O O O O Hf O O O O O O Hf O Hf Hf O O O O O O Hf O O O O Hf O Hf O O O Hf O Hf O O O O Hf O O O O O Hf Hf Hf O O Hf Hf O O Hf O Hf Hf Hf Mg O Pr Mg O O O Mg Pr O O O Mg Mg Mg O O", "tags": "11101000101010011001111111101001000111111101001000110011101000000100001011211122222121222121112122121111212211212121222222112212221211111211211211111111111111111", "positions_angstrom": [[4.743, 1.2, 10.432], [2.457, 7.59, 9.721], [8.035, 3.631, 13.443], [7.817, 4.798, 7.898], [1.239, 2.48, 13.945], [1.522, 1.25, 6.148], [5.402, 3.393, 7.641], [4.64, 0.647, 6.279], [6.776, 8.131, 11.691], [2.52, 8.545, 5.327], [4.22, 4.347, 9.718], [1.077, 5.396, 6.628], [4.816, 0.02, 9.308], [9.558, 6.74, 7.859], [8.636, 4.002, 6.742], [9.57, 0.992, 9.321], [3.47, 7.277, 10.975], [3.071, 0.876, 6.033], [10.462, 2.067, 8.501], [6.067, 4.765, 11.724], [4.922, 7.118, 10.218], [7.475, 6.92, 9.425], [4.327, 0.683, 12.968], [10.097, 3.922, 10.579], [10.187, 1.333, 12.022], [0.722, 7.554, 14.96], [6.353, 7.875, 10.157], [1.106, 8.886, 6.045], [6.181, 4.775, 18.826], [4.436, 5.568, 5.646], [0.708, 10.421, 5.585], [0.595, 3.119, 9.572], [4.964, 9.688, 5.645], [10.241, 6.297, 6.44], [1.336, 2.779, 5.542], [6.72, 7.834, 13.28], [4.516, 4.525, 11.286], [8.758, 3.012, 10.694], [3.839, 1.562, 11.72], [9.01, 1.392, 10.806], [3.5, 5.73, 11.749], [9.57, 5.336, 10.043], [2.011, 4.146, 6.174], [9.594, -0.468, 18.8], [1.316, 8.785, 7.671], [4.153, 4.334, 8.126], [2.214, 1.626, 11.584], [5.995, 3.208, 6.117], [0.04, 7.7, 5.662], [4.352, 5.691, 7.267], [3.221, 8.152, 12.263], [2.796, 4.98, 14.596], [7.597, 3.036, 6.011], [9.241, 5.176, 5.773], [3.243, 10.042, 9.369], [0.962, 2.336, 12.37], [6.85, 4.724, 13.171], [9.753, 3.099, 7.483], [5.235, 8.054, 13.972], [5.626, 4.54, 5.252], [3.855, 8.33, 7.566], [4.02, 8.399, 5.936], [4.667, 7.1, 5.2], [5.421, 1.825, 5.513], [1.115, 1.322, 7.692], [5.945, 9.359, 9.528], [2.792, 3.655, 7.527], [5.012, 0.698, 7.863], [2.661, 8.774, 8.589], [3.067, 4.83, 5.132], [4.142, 3.154, 12.117], [8.626, 5.834, 8.828], [4.56, 7.131, 16.754], [4.338, 1.909, 16.846], [2.63, 1.213, 22.484], [0.062, 7.793, 16.5], [4.288, 8.466, 18.293], [6.132, 7.45, 18.68], [7.88, 7.611, 22.057], [2.628, 5.024, 20.962], [0.879, 7.612, 22.06], [0.88, 2.36, 22.059], [7.88, 6.138, 20.669], [9.592, 2.308, 18.533], [0.879, 8.862, 20.475], [7.784, 0.587, 11.353], [0.88, 0.889, 20.67], [6.13, 6.466, 22.483], [0.88, 3.612, 20.477], [6.128, 6.055, 17.216], [9.627, 8.905, 22.43], [6.164, 2.223, 18.575], [4.446, -0.676, 16.739], [2.741, 0.407, 15.105], [9.628, 1.213, 22.483], [9.599, 4.795, 18.787], [4.38, 7.61, 22.06], [7.878, 0.888, 20.669], [6.139, 0.736, 17.15], [6.129, 5.024, 20.961], [4.591, 4.543, 16.779], [2.668, 4.726, 18.767], [0.945, 2.081, 16.787], [7.214, 6.285, 13.505], [2.629, 6.464, 22.486], [9.607, 7.422, 18.666], [6.128, -0.225, 20.959], [9.629, 6.464, 22.485], [7.842, 7.26, 16.721], [2.451, 7.497, 18.165], [4.377, 3.61, 20.478], [9.586, 6.036, 17.115], [7.879, 8.861, 20.473], [4.391, 9.898, 14.584], [4.377, 8.86, 20.476], [0.802, 4.86, 16.778], [2.627, 8.906, 22.434], [2.628, -0.225, 20.96], [0.88, 6.139, 20.67], [9.629, -0.224, 20.958], [6.129, 1.215, 22.484], [6.128, 3.656, 22.436], [6.122, -0.513, 18.773], [2.676, -0.538, 18.796], [7.879, 2.36, 22.06], [4.379, 0.888, 20.67], [5.906, 0.619, 15.016], [4.379, 6.137, 20.673], [7.877, 3.611, 20.476], [2.626, 3.655, 22.436], [9.657, 0.86, 17.134], [9.629, 5.025, 20.96], [7.865, 8.593, 18.405], [2.321, 7.52, 15.127], [7.927, -0.537, 16.872], [2.577, 0.767, 17.221], [4.343, 3.381, 18.393], [9.629, 3.654, 22.433], [2.614, 2.223, 18.649], [0.821, 8.629, 18.346], [6.13, 8.906, 22.433], [0.958, 3.501, 18.329], [7.87, 3.375, 18.404], [4.379, 2.36, 22.061], [8.946, 8.907, 15.373], [7.777, 2.081, 16.616], [3.894, 3.082, 14.766], [3.395, 6.733, 13.699], [9.512, 0.572, 15.082], [10.398, 6.159, 14.698], [5.864, 4.237, 14.39], [0.912, 4.467, 14.674], [7.792, 0.795, 13.583], [0.858, -0.386, 16.914], [7.915, 4.73, 16.772], [7.679, 8.943, 13.945], [7.515, 3.543, 15.336], [0.861, 0.201, 14.606], [2.857, 5.989, 16.724], [10.676, 8.856, 14.205], [0.502, 3.878, 11.936]]}, "notes_on_the_results": {"known_limit": "Where our DFT code holds a lanthanide's 4f shell in the core, it uses pslibrary's PAW files with an added f projector. That projector was set by agreement with VASP, so a repeat in VASP isn't wholly independent. "}, "run_times": ["melt and quench of 2 cells with the learned potential PET-MAD, 64 runs (161 atoms): 2,188 to 4,863 s each on 4 vCPUs (AMD EPYC, Intel Xeon).", "r²SCAN relaxation in our DFT code, 128 runs (161 atoms): 121 to 919 s each on 16 vCPUs (AMD EPYC, Intel Xeon).", "HSE06 single point in our DFT code, 4 runs (161 atoms): 596 to 662 s each on 16 vCPUs (AMD EPYC)."]}